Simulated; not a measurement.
{"material": "amorphous SiO₂/largely crystalline HfO₂ with an oxide layer of 75% Y and 25% P", "family": "dipole layers between amorphous silica and largely crystalline hafnia", "design": {"dopant": "P", "codopant": "Y", "share": 75}, "added_cations_1e14_per_cm2": {"P": 1.81, "Y": 5.44}, "method": "Learned potentials made this structure. NEP89 quenched the two films, and PET-MAD relaxed them, and then, with every mass set to 25 u, melted the middle of the stack at 5000 K, held it at 3200 K for 4.5 ps, cooled it to 1400 K in 9 ps and then to 100 K, and relaxed it. r²SCAN at 500 eV (PAW, Γ point, dipole correction) then relaxed it for up to 12 steps, towards 0.12 eV/Å. Atoms tagged 0 stayed where the potentials put them, and those tagged 2 moved as one body. The undoped stacks' and crystalline oxides' values were calculated beforehand in the DFT code, with the same PAW files. A threshold shift is the vacuum step of a blank, which is the same stack with a layer of HfO₂, less this stack's. In trials with P alone, no chain of bonds joined the silica to the hafnia in 3 of 16 cells. The shift of such a cell is that of two separate faces with the oxide between them, and not of a bonded gate stack.", "check_against_measurements": "This method missed its check: for six elements, differences between mean shifts were 0.32 V off, where 0.25 was allowed and predicting no change gives 0.44. That supports a large change's direction, and not its size. The other quantities are unchecked. No measured shift was compared for P. Measured with Y alone, in other stacks: −0.14 V for 0.1 nm of its oxide, and −0.22 V for 0.7 nm (Zheng et al., IEEE Transactions on Electron Devices, 2022).", "limits": "There is no silicon channel, gate metal or fixed charge, and the layer was put at the interface by hand. The potentials have no explicit long-range electrostatics. PET-MAD's energies favour large dipoles more than r²SCAN's do, so it probably exaggerates differences between layers. The slab's free faces can set its gap. The melt's height is fixed by an assumed volume for each oxide, which the added thickness mostly repeats.", "note": "This is one small glass. Its step scatters from glass to glass by 0.6 to 1.2 V, depending on the layer, so only the mean of many is a prediction. A state's shares are as the DFT code divides it among the atoms, and another division would give other shares.", "zero_of_the_shifts": "The blank only adds HfO₂ to HfO₂, which should shift nothing, yet its vacuum step lies 0.26 ± 0.05 V from that of the stack with no layer, for an unknown cause. So the zero of these shifts is unsure by about that much, and those from the blank were mostly more negative than the measured ones.", "threshold_shift_of_all_cells_V": {"mean": -0.339, "standard_error": 0.076, "cells": 128, "mean_from_the_stack_with_no_layer": -0.074}, "r2SCAN": {"vacuum_step_hafnia_less_silica_eV": -1.834, "slab_gap_eV": 4.1, "highest_filled_state_shares": {"O": 0.95, "Si": 0.0, "Hf": 0.02, "Y": 0.02, "P": 0.0}, "lowest_empty_state_shares": {"O": 0.4, "Si": 0.0, "Hf": 0.6, "Y": 0.0, "P": 0.0}, "threshold_shift_V": 0.419, "largest_force_left_eV_per_angstrom": 0.102, "dopants": {"P": {"effective_coordination_number": 3.93, "oxygen_bond_angstrom": 1.541, "share_of_its_oxygens_on_Si": 0.12, "share_of_its_oxygens_on_Hf": 0.5}, "Y": {"effective_coordination_number": 5.18, "oxygen_bond_angstrom": 2.237, "share_of_its_oxygens_on_Si": 0.19, "share_of_its_oxygens_on_Hf": 0.7}}, "Si_O_Si_bridges": 45, "oxygens_on_one_Si": 6, "O_O_bonds": 0}, "structure_from_the_learned_potentials": {"cell_angstrom": [10.5, 10.5, 30.0], "elements": "O O O O O Si Si O Si Si Si O Si Si O O O Si O Si Si O O Si Si Si O O O O O Si O O O O O O O O Si O O O Si O O O O O O O O Si O O O Si Si O Si Si Si O Si O Si O O O O O Hf O O O Hf O Hf O O O O O O O Hf O O O Hf Hf O O O O Hf O O O O O O Hf Hf O Hf O Hf O O Hf O O Hf Hf O O Hf O Hf O Hf O Hf O Hf O O Hf O Hf O O Hf O O O O O O O Hf Hf O Y O O O O O O O Y O O P O Y Y O P O Y Y O", "tags": "1010110000001111001011010011000100110011101000010101110010110100101101102112222212121122122122212121111111122221112221122112111222121212212112111111111111111111111111", "positions_angstrom": [[10.17, 8.044, 11.463], [6.463, 9.793, 5.48], [8.557, 6.374, 12.417], [7.145, 3.904, 5.861], [6.882, 4.498, 12.356], [9.475, 0.792, 9.293], [5.062, 9.721, 6.318], [4.737, 3.018, 6.404], [2.286, 0.317, 6.398], [1.471, 7.931, 7.667], [6.609, 5.971, 8.754], [3.157, 4.156, 8.134], [2.174, 5.392, 12.086], [10.078, 6.894, 12.607], [1.243, 8.09, 9.265], [2.574, 4.15, 12.977], [5.326, 6.929, 8.379], [5.747, 4.28, 6.596], [2.956, 6.778, 12.44], [3.699, 2.698, 7.594], [0.695, 8.886, 10.563], [4.687, 2.601, 11.525], [3.79, 0.089, 5.762], [6.576, 4.276, 13.936], [8.681, 3.822, 6.429], [6.807, 9.943, 8.748], [10.365, 10.194, 10.082], [4.515, 8.907, 12.323], [4.597, 8.189, 6.209], [6.177, 4.528, 8.147], [0.676, 4.201, 8.773], [3.887, 1.892, 10.297], [8.748, 3.639, 8.049], [8.982, 10.395, 5.541], [0.578, 5.678, 12.221], [6.84, 6.036, 10.328], [1.889, 9.407, 7.11], [8.011, 6.479, 8.033], [9.812, 2.216, 9.977], [7.845, 0.586, 9.325], [2.156, 4.062, 9.422], [4.516, 2.015, 8.813], [3.964, 1.162, 13.716], [9.978, 0.842, 7.758], [9.97, 1.032, 6.142], [5.452, 10.163, 7.858], [8.366, 7.775, 5.718], [2.416, 2.596, 10.154], [2.732, 6.909, 7.415], [1.978, 9.149, 11.533], [0.962, 0.732, 5.534], [2.644, 8.744, 14.116], [3.986, 0.302, 10.615], [2.956, 8.38, 12.579], [9.45, 2.54, 5.782], [2.49, 1.681, 7.272], [3.21, 6.085, 15.778], [7.912, 9.303, 6.059], [5.216, 9.973, 11.296], [6.189, 9.341, 10.155], [9.066, 6.73, 6.773], [7.852, 5.353, 11.396], [4.341, 6.862, 7.069], [4.889, 5.607, 6.164], [5.193, 1.808, 12.865], [9.337, 5.275, 6.091], [9.698, 3.703, 9.349], [6.027, 0.495, 12.299], [0.046, 7.358, 7.103], [2.476, 5.2, 10.489], [8.987, 4.587, 10.505], [7.828, 9.237, 7.693], [9.578, 9.433, 22.98], [1.286, 7.648, 18.862], [9.216, 4.258, 18.723], [0.191, 0.683, 22.7], [6.909, 7.683, 24.071], [5.758, 2.433, 24.51], [4.319, 2.431, 22.99], [2.95, 9.424, 24.452], [6.851, 9.491, 20.681], [0.506, 5.933, 24.516], [4.106, 0.735, 18.908], [5.759, 5.936, 24.51], [3.725, 4.367, 18.673], [9.434, 2.255, 16.986], [6.91, 4.184, 24.076], [2.949, 5.928, 24.464], [4.01, 9.38, 20.879], [0.191, 4.181, 22.703], [9.575, 2.433, 22.982], [2.668, 7.696, 20.369], [2.913, 0.681, 22.505], [5.438, 4.181, 22.694], [2.95, 2.424, 24.469], [6.62, 2.806, 17.156], [9.577, 5.933, 22.978], [1.502, 2.296, 20.286], [0.506, 2.43, 24.52], [6.438, 0.104, 15.743], [9.398, 2.435, 20.704], [10.407, 7.374, 14.103], [6.52, 7.391, 19.205], [10.426, 2.384, 18.844], [0.052, 6.01, 19.027], [3.894, 7.679, 18.781], [0.093, 9.335, 19.02], [5.44, 7.679, 22.684], [4.321, 5.929, 22.989], [2.916, 7.669, 22.504], [8.197, 2.437, 24.448], [8.026, 7.82, 20.413], [9.411, 0.541, 18.893], [4.029, 5.961, 20.807], [1.658, 7.678, 24.089], [1.656, 4.178, 24.096], [8.166, 4.183, 22.491], [3.99, 2.548, 20.863], [5.077, 6.016, 18.949], [8.166, 0.687, 22.491], [6.907, 0.684, 24.073], [9.063, 5.939, 20.764], [2.833, 0.742, 20.386], [8.197, 9.434, 24.44], [2.585, 4.103, 20.364], [1.208, 4.088, 18.584], [7.963, 0.636, 20.365], [2.914, 4.171, 22.512], [0.507, 9.431, 24.517], [4.323, 9.429, 22.982], [3.362, 3.066, 16.164], [1.658, 0.679, 24.091], [9.4, 9.385, 20.828], [0.194, 7.684, 22.695], [8.024, 4.04, 20.396], [5.758, 9.433, 24.503], [8.198, 5.937, 24.443], [1.444, 5.828, 20.541], [8.168, 7.681, 22.488], [6.833, 0.497, 18.579], [6.365, 4.648, 19.583], [5.436, 0.683, 22.688], [2.309, 4.474, 16.85], [7.576, 1.221, 16.879], [0.373, 6.02, 16.986], [5.326, 2.586, 18.859], [1.217, 0.912, 15.46], [9.289, 7.741, 18.826], [2.969, 9.957, 16.555], [7.853, 4.452, 14.852], [6.882, 2.324, 20.461], [5.089, 7.673, 15.27], [1.387, 0.857, 18.053], [9.398, 4.322, 16.273], [5.998, 2.752, 13.892], [5.313, 5.275, 14.471], [1.585, 0.113, 16.678], [0.547, 9.414, 16.863], [1.33, 7.649, 15.604], [5.322, 9.398, 19.084], [1.56, 9.622, 20.343], [4.795, 6.235, 15.589], [0.917, 3.885, 15.557], [2.303, 2.564, 14.382], [4.598, 9.831, 14.918], [5.399, 5.797, 16.922]]}, "structure_after_r2SCAN": {"cell_angstrom": [10.5, 10.5, 30.0], "elements": "O O O O O Si Si O Si Si Si O Si Si O O O Si O Si Si O O Si Si Si O O O O O Si O O O O O O O O Si O O O Si O O O O O O O O Si O O O Si Si O Si Si Si O Si O Si O O O O O Hf O O O Hf O Hf O O O O O O O Hf O O O Hf Hf O O O O Hf O O O O O O Hf Hf O Hf O Hf O O Hf O O Hf Hf O O Hf O Hf O Hf O Hf O Hf O O Hf O Hf O O Hf O O O O O O O Hf Hf O Y O O O O O O O Y O O P O Y Y O P O Y Y O", "tags": "1010110000001111001011010011000100110011101000010101110010110100101101102112222212121122122122212121111111122221112221122112111222121212212112111111111111111111111111", "positions_angstrom": [[10.175, 7.968, 11.398], [6.463, 9.793, 5.48], [8.54, 6.355, 12.404], [7.145, 3.904, 5.861], [6.93, 4.396, 12.256], [9.455, 0.798, 9.286], [5.062, 9.721, 6.318], [4.737, 3.018, 6.404], [2.286, 0.317, 6.398], [1.471, 7.931, 7.667], [6.609, 5.971, 8.754], [3.157, 4.156, 8.134], [2.16, 5.386, 12.047], [10.072, 6.849, 12.567], [1.258, 8.108, 9.259], [2.643, 4.148, 12.9], [5.326, 6.929, 8.379], [5.747, 4.28, 6.596], [2.882, 6.795, 12.41], [3.699, 2.698, 7.594], [0.669, 8.884, 10.542], [4.746, 2.563, 11.493], [3.79, 0.089, 5.762], [6.63, 4.214, 13.837], [8.681, 3.822, 6.429], [6.807, 9.943, 8.748], [10.311, 10.181, 10.086], [4.494, 8.854, 12.24], [4.597, 8.189, 6.209], [6.177, 4.528, 8.147], [0.676, 4.201, 8.773], [3.898, 1.88, 10.288], [8.748, 3.639, 8.049], [8.982, 10.395, 5.541], [0.554, 5.601, 12.223], [6.838, 6.05, 10.326], [1.889, 9.407, 7.11], [8.011, 6.479, 8.033], [9.805, 2.218, 9.977], [7.821, 0.612, 9.309], [2.158, 4.061, 9.413], [4.516, 2.015, 8.813], [4.011, 1.124, 13.648], [9.978, 0.842, 7.758], [9.97, 1.032, 6.142], [5.452, 10.163, 7.858], [8.366, 7.775, 5.718], [2.43, 2.6, 10.162], [2.732, 6.909, 7.415], [1.933, 9.191, 11.526], [0.962, 0.732, 5.534], [2.666, 8.758, 14.072], [3.992, 0.284, 10.588], [2.927, 8.392, 12.53], [9.45, 2.54, 5.782], [2.49, 1.681, 7.272], [3.291, 6.05, 15.619], [7.912, 9.303, 6.059], [5.215, 9.928, 11.249], [6.205, 9.3, 10.131], [9.066, 6.73, 6.773], [7.863, 5.343, 11.358], [4.341, 6.862, 7.069], [4.889, 5.607, 6.164], [5.254, 1.754, 12.816], [9.337, 5.275, 6.091], [9.705, 3.702, 9.336], [6.054, 0.418, 12.262], [0.046, 7.358, 7.103], [2.46, 5.224, 10.453], [9.014, 4.622, 10.467], [7.828, 9.237, 7.693], [9.623, 9.43, 22.784], [1.351, 7.632, 18.691], [9.293, 4.242, 18.54], [0.236, 0.68, 22.504], [6.955, 7.68, 23.875], [5.803, 2.43, 24.314], [4.364, 2.428, 22.794], [2.995, 9.421, 24.256], [6.914, 9.486, 20.475], [0.551, 5.93, 24.32], [4.194, 0.738, 18.737], [5.804, 5.933, 24.314], [3.8, 4.36, 18.481], [9.526, 2.24, 16.804], [6.956, 4.18, 23.88], [2.994, 5.925, 24.268], [4.075, 9.37, 20.675], [0.237, 4.178, 22.507], [9.621, 2.43, 22.787], [2.749, 7.692, 20.172], [2.958, 0.678, 22.309], [5.484, 4.178, 22.498], [2.995, 2.42, 24.273], [6.701, 2.757, 16.934], [9.622, 5.93, 22.783], [1.562, 2.29, 20.124], [0.552, 2.427, 24.324], [6.508, 0.023, 15.624], [9.456, 2.427, 20.516], [10.42, 7.363, 14.043], [6.578, 7.384, 19.029], [10.494, 2.371, 18.665], [0.119, 5.99, 18.862], [3.961, 7.668, 18.574], [0.16, 9.318, 18.86], [5.485, 7.676, 22.489], [4.366, 5.926, 22.794], [2.961, 7.666, 22.308], [8.242, 2.434, 24.252], [8.085, 7.815, 20.218], [9.483, 0.523, 18.695], [4.108, 5.959, 20.613], [1.704, 7.675, 23.893], [1.702, 4.175, 23.9], [8.211, 4.18, 22.295], [4.053, 2.543, 20.669], [5.15, 6.006, 18.762], [8.211, 0.684, 22.295], [6.952, 0.681, 23.877], [9.126, 5.932, 20.579], [2.894, 0.738, 20.185], [8.243, 9.431, 24.245], [2.655, 4.082, 20.173], [1.287, 4.064, 18.415], [8.026, 0.631, 20.168], [2.959, 4.168, 22.316], [0.553, 9.428, 24.321], [4.368, 9.426, 22.786], [3.44, 3.028, 16.012], [1.704, 0.676, 23.895], [9.458, 9.377, 20.643], [0.239, 7.681, 22.499], [8.086, 4.034, 20.201], [5.804, 9.43, 24.307], [8.243, 5.934, 24.247], [1.517, 5.809, 20.356], [8.214, 7.678, 22.292], [6.909, 0.496, 18.394], [6.443, 4.632, 19.365], [5.482, 0.68, 22.492], [2.403, 4.438, 16.692], [7.669, 1.179, 16.698], [0.444, 5.993, 16.835], [5.407, 2.576, 18.642], [1.335, 0.877, 15.35], [9.358, 7.732, 18.644], [3.108, 9.965, 16.476], [7.913, 4.435, 14.729], [6.95, 2.322, 20.261], [5.17, 7.626, 15.062], [1.504, 0.853, 17.93], [9.488, 4.309, 16.102], [6.084, 2.678, 13.834], [5.364, 5.218, 14.314], [1.717, 0.096, 16.566], [0.674, 9.404, 16.734], [1.372, 7.611, 15.507], [5.39, 9.396, 18.866], [1.624, 9.608, 20.173], [4.864, 6.201, 15.415], [1.0, 3.86, 15.411], [2.334, 2.527, 14.238], [4.67, 9.786, 14.8], [5.487, 5.788, 16.744]]}, "run_times": ["melt and quench of 2 cells with the learned potential PET-MAD, 64 runs (166 atoms): 2,109 to 5,119 s each on 4 vCPUs (AMD EPYC, Intel Xeon).", "r²SCAN relaxation, 128 runs (166 atoms): 110 to 1,414 s each on 16 vCPUs (AMD EPYC, Intel Xeon).", "HSE06 single point, 4 runs (166 atoms): 738 to 1,141 s each on 16 vCPUs (Intel Xeon)."]}